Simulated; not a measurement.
{"formula": "Li2In2SiSe6", "space_group": "Cc", "property": "point defect", "of": {"defect": "Si vacancy"}, "method": {"name": "HSE06 supercell at one k-point, with the atoms held where r²SCAN+rVV10 left them after a search in PBEsol, and corrected for its size", "program": "VASP 6.6.1, with our DFT code for the band gap and the permittivities, and pydefect 0.10.1 for the correction"}, "notes": ["Charges from +2 to −4 were calculated, in a supercell of 66 atoms whose images lie 12.6 Å apart. There, at one mean-value k-point, away from Γ, VASP relaxed 57 defect structures with PBEsol, and then, with r²SCAN+rVV10, the best at each charge that the defect held. A relaxation stops, often at its first step in the second functional, once it is predicted to gain under 4 meV more in the first or 8 meV in the second, and that gain is counted. One that runs out of steps may have up to 50 meV left. The size correction (after Kumagai and Oba) uses a static permittivity of 8.8 to 10.7 by axis.", "At a charge of −2 or above, the vacancy's holes can bond the anions around it in many ways. So further starting structures brought those anions together, or moved one towards the empty site. The most promising new structures, if any, were also relaxed in r²SCAN+rVV10, and count where it finds them clearly lower. A still lower one isn't ruled out.", "The remaining notes are on the crystal's structure and ground state.", "The gap in r²SCAN+rVV10 is typically 20 to 30% too narrow, by our tests."], "caution": "Some of these results are doubtful; see the notes after them.", "structure": {"cell": {"a": 12.67, "b": 7.368, "c": 12.614, "beta": 109.92}, "sites": [["Li", "4a", 0, 0.1016, 0], ["Li", "4a", 0.2102, 0.3007, 0.6654], ["In", "4a", 0.0222, 0.4035, 0.3127], ["In", "4a", 0.3441, 0.0674, 0.0095], ["Si", "4a", 0.2749, 0.2328, 0.2516], ["Se", "4a", 0.0178, 0.2544, 0.4978], ["Se", "4a", 0.1979, 0.2638, 0.0627], ["Se", "4a", 0.2044, 0.0191, 0.8029], ["Se", "4a", 0.2305, 0.4795, 0.335], ["Se", "4a", 0.3959, 0.2364, 0.6222], ["Se", "4a", 0.4635, 0.2485, 0.3021]], "relaxed_in": "r²SCAN+rVV10", "starting_structure": "a measured one from the Crystallography Open Database"}, "values": {"host_band_gap_eV": 2.46, "stable_charges": [2, 0, -2], "further_charges_may_be_stable": true, "transition_levels": [{"charges": "+2/0", "above_valence_band_eV": 0.99, "below_conduction_band_eV": 1.46}, {"charges": "0/-2", "above_valence_band_eV": 1.95, "below_conduction_band_eV": 0.5}]}, "ground_state": {"method": "r²SCAN+rVV10", "program": "our DFT code", "energy_above_hull_meV_per_atom": 0, "magnetic_order": "none"}, "notes_on_the_results": {"notes": ["VASP then ran HSE06 on seven of the defect's structures and on the perfect cell, with the atoms held. Those are the states that were stable in r²SCAN or might become so, and the hybrid hasn't tested any other charge. The valence-band top is the perfect cell's highest level, moved by r²SCAN's step from its k-point to the true top, and the gap of 2.5 eV is HSE06's by our DFT code.", "As the Fermi level rises through the gap, the defect's charge goes from +2 to 0, then −2. (+2/0) lies 0.99 eV above the valence-band top and 1.46 eV below the conduction-band bottom. It takes more than one electron at once (negative U), and there the charge +1 lies 0.42 eV higher. (0/−2) lies 1.95 eV above the valence-band top and 0.50 eV below the conduction-band bottom. It takes more than one electron at once (negative U), and there the charge −1 lies 0.19 eV higher.", "Counting from the valence-band top, the study from r²SCAN+rVV10's energies, in the same gap, has (+2/0) at 0.91 eV; (0/−2) at 1.81 eV.", "At a charge of −2, one Li atom nearby moves 1.0 Å towards the site, and then has 4 Se at 2.50 to 2.76 Å, while one other Li atom moves 0.7 Å towards the site, and two Se have formed a bond of 2.40 Å. At a charge of 0, one Se atom nearby moves 1.2 Å, and then has 1 Se at 2.39 Å, 1 Li at 2.52 Å and 1 In at 2.64 Å, while 2 other Se atoms move 0.7 to 0.8 Å, and 4 atoms have between them formed 2 Se–Se bonds of 2.39 Å. At a charge of +2, one Se atom nearby moves 1.8 Å, into the empty site, and then has 3 Se at 2.38 Å.", "At a charge of +2 it has in effect become Se on Si's site beside a vacancy of Se. No barrier to that change was calculated, so a plain vacancy may persist, with other levels. Only the nearest neighbours are listed, so longer bonds may be left out.", "The study in r²SCAN has these doubts, which the hybrid hasn't tested. With the Fermi level at the conduction-band bottom, In on Si's site and a distant vacancy of In together cost 0.7 eV less, so there this vacancy may turn into such a pair.", "HSE06 often makes so wide a gap too narrow, by a few tenths of an eV or, in the widest, by over 2 eV, so levels may lie further from one edge or both than is given, and one just inside the true gap may be missed."], "on_the_method": {"known_error": "This sort of defect wasn't checked systematically, but donors' levels deeper than 0.1 eV were 0.3 eV from measured ones on average, and anion vacancies' 0.5 eV."}}, "run_times": {"this_property": ["Our DFT code, r²SCAN single point (22 atoms, 24 k-points): 23 s on 4 vCPUs (AMD EPYC).", "Our DFT code, r²SCAN single point (22 atoms, 75 k-points): 15 s on 16 vCPUs (AMD EPYC).", "Our DFT code, r²SCAN single point with band energies (22 atoms, 24 k-points, bands at 54 k-points): 36 s on 16 vCPUs (Intel Xeon).", "Our DFT code, r²SCAN single point with band energies (22 atoms, 24 k-points, bands at 5 k-points): 22 s on 4 vCPUs (AMD EPYC).", "Our DFT code, HSE06 single point (22 atoms, 24 k-points): 2.8 min on 32 vCPUs (Intel Xeon).", "Our DFT code, r²SCAN single point with band energies (22 atoms, 32 k-points, bands at 4 k-points): 57 s on 4 vCPUs (Intel Xeon).", "Our DFT code, r²SCAN DFPT Γ-point phonons, permittivity and Born charges with their ground state (22 atoms, 30 k-points, further k-points of its own for the field's response): 7.0 min on 16 vCPUs (Intel Xeon).", "pydefect, finite-size charge corrections, 54 runs: 2 s each on 4 vCPUs (Intel Xeon), summing to 1.8 min.", "Its runs, timed or not, include those on the perfect crystal, and the semilocal search for the defect's structures."]}}